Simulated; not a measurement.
{"material": "amorphous Sr₃₉Ta₃₁Zr₃₀ oxide", "nominal_atomic_percent": {"O": 63.83, "Sr": 14.1, "Ta": 11.21, "Zr": 10.85}, "how_its_cells_were_made": "The learned potential PET-MAD-S 1.6 cooled 6 melts of about 100 atoms (starting temperature 4300 to 4500 K) at 94 to 99 K/ps, with its pressure corrected to DFT's, to 45% of their starting temperature, and then to 300 K in a few ps. VASP, in r²SCAN+rVV10 without spin, then relaxed each glass's atoms and volume at 0 K. Springs kept the hot anions from pairing. So fast a quench leaves more disorder than a real glass has, and the composition may really crystallise or unmix.", "cell": "Number 5 of 6. One cell's values scatter about the glass's.", "atoms_in_the_cell": {"O": 66, "Sr": 14, "Ta": 12, "Zr": 11}, "structure": {"method": "A learned potential's quench, last relaxed in r²SCAN+rVV10 by our DFT code.", "cubic_cell_side_angstrom": 11.647, "positions_angstrom": {"O": [[1.71, 8.03, 1.74], [10.32, 3.96, 2.25], [8.81, 4.33, 6.83], [11.43, 7.12, 7.62], [9.63, 5.58, 9.07], [6.78, 7.3, 4.19], [8.17, 5.76, 0.93], [11.39, 1.71, 7.54], [8.17, 1.3, 0.12], [4.78, 4.35, 3.21], [5.41, 10.6, 10.75], [6.93, 11.07, 1.47], [6.25, 4.22, 9.44], [5.61, 7.1, 10.1], [2.36, 1.3, 11.48], [7.44, 3.18, 2.76], [4.01, 5.92, 8.43], [9.08, 9.79, 0.09], [9.2, 2.56, 9.39], [1.67, 0.35, 8.86], [5.33, 4.84, 0.28], [3.38, 6.89, 11.56], [1.55, 0.08, 5.79], [1.98, 2.65, 4.96], [1.77, 11.41, 2.57], [11.08, 1.43, 0.52], [9.09, 8.69, 8.5], [6.24, 9.41, 8.25], [3.56, 7.91, 6.53], [4.95, 1.48, 3.99], [10.12, 4.38, 11.41], [3.95, 10.77, 7.04], [3.71, 8.94, 9.54], [4.02, 7.22, 3.25], [6.2, 3.67, 5.57], [11.14, 10.42, 8.76], [9.06, 7.2, 6.38], [9.11, 7.92, 2.2], [1.59, 4.81, 0.91], [11.09, 2.1, 4.9], [10.37, 11.05, 6.54], [10.84, 11.56, 3.34], [3.33, 4.0, 10.24], [1.74, 8.96, 4.18], [9.3, 5.96, 3.78], [0.51, 3.22, 10.33], [5.45, 1.89, 0.29], [8.29, 9.91, 3.38], [7.88, 9.54, 5.88], [11.47, 4.37, 8.01], [6.14, 0.65, 6.92], [0.48, 10.53, 0.22], [0.82, 7.21, 10.5], [10.4, 8.98, 4.95], [4.21, 1.41, 8.86], [11.16, 6.66, 1.13], [11.2, 4.9, 5.66], [6.97, 0.61, 9.58], [1.06, 9.55, 7.09], [6.39, 7.04, 7.18], [8.27, 0.92, 4.52], [6.55, 8.35, 0.82], [4.12, 9.91, 4.24], [2.18, 3.13, 7.68], [3.87, 9.43, 1.24], [1.15, 2.25, 2.18]], "Sr": [[9.9, 7.5, 10.57], [4.97, 6.1, 5.31], [7.48, 3.64, 11.55], [7.22, 2.68, 7.8], [3.62, 3.26, 1.17], [6.17, 11.11, 4.68], [9.68, 0.18, 10.22], [9.11, 1.38, 2.21], [9.19, 3.58, 4.6], [11.49, 9.24, 2.61], [5.98, 6.28, 2.05], [1.69, 5.74, 8.64], [1.49, 9.67, 9.88], [3.76, 1.61, 6.3]], "Ta": [[1.11, 0.47, 0.94], [7.61, 8.46, 7.36], [10.1, 5.63, 7.07], [9.69, 5.8, 1.94], [6.47, 0.48, 11.47], [5.91, 3.05, 3.85], [7.93, 9.42, 1.47], [1.61, 6.68, 0.47], [3.23, 8.82, 2.94], [0.43, 11.61, 7.48], [10.45, 3.86, 9.61], [4.9, 5.21, 10.14]], "Zr": [[2.53, 2.23, 9.47], [4.8, 8.72, 11.27], [9.52, 11.08, 4.76], [8.6, 7.87, 4.3], [10.75, 8.9, 7.02], [4.69, 7.8, 8.21], [0.54, 3.18, 6.32], [2.75, 9.66, 5.88], [0.97, 1.17, 4.0], [5.37, 11.4, 8.46], [0.07, 3.43, 0.81]]}}, "density": {"method": "The volume that VASP's r²SCAN+rVV10 gave after the learned potential's quench.", "known_error": "It was 4% from the measured density (root mean square) in 45 oxide glasses and dense films.", "g_per_cm3": 5.74}, "thermal_conductivity": {"method": "Calculated by the harmonic theory of Allen and Feldman, in r²SCAN+rVV10 without spin, by our plane-wave PAW DFT code. That relaxed the cell's atoms again at its volume, to 0.003 eV/Å, and found its force constants by perturbation theory, at 500 eV and Γ. They were interpolated to 4×4×4 wavevectors, with the long-ranged forces of the Born charges. A mode's diffusivity sums its couplings to the others by the heat flux, and we gave that sum's delta function a Gaussian's standard deviation of 0.93 meV, which is four spacings of the lower half of the modes. The modes have Bose–Einstein statistics, and the structure is frozen at every temperature. Anharmonicity, the long free paths of sound waves, any electrons' heat and a film's interfaces are left out.", "known_error": "It usually reads low, and it failed its check on films. For about 55 bulk oxide glasses at room temperature, it gave a median 0.8 of the measured value, and 0.65 to 1.1 for eight in ten. About a quarter of those were measured as diffusivities, which we multiplied by our own heat capacities. For 19 oxide and nitride films the median was 0.8 too, but that range was 0.5 to 1.6, and it predicted the changes between one laboratory's films no better than assuming none. In–Zn and In–Ga–Zn oxides read 0.45 to 0.75, and no oxide of Hf or Zr could be checked. Other temperatures are nearly unchecked, and the cold values can be much lower still, as Si₃N₄'s was at 100 K.", "cautions": ["Some of these results are doubtful; see the notes after them."], "at_300_k_w_per_m_k": 0.634, "along_x_y_and_z_at_300_k_w_per_m_k": [0.628, 0.597, 0.676], "by_temperature_w_per_m_k": {"100 K": 0.363, "150 K": 0.469, "200 K": 0.543, "250 K": 0.596, "300 K": 0.634, "400 K": 0.681, "500 K": 0.708, "600 K": 0.724}, "notes_on_the_results": {"cautions": ["In this cell, some interpolated modes away from Γ are imaginary, and are left out."]}}, "dielectric_response": {"method": "Perturbation theory in r²SCAN+rVV10 by our DFT code, on a shifted 2×2×2 mesh, with the ions' part from the harmonic modes at Γ. One soft mode can dominate that part in a cell.", "known_error": "These weren't themselves checked against measurements. In 356 oxide cells both constants were a median 2% above those of a method in VASP, whose static constant erred by about 25% against measured oxides. That one was 1.6 to 1.8 times too high for five of nine films with much La or Zr, and only 0.4 to 0.6 of the four highest measured constants, those of Nb₂O₅, SrTa₂O₆, LaLuO₃ and a bismuth borate.", "electronic_dielectric_constant": 3.63, "static_dielectric_constant": 16.7, "mean_born_charges_e": {"O": -2.25, "Sr": 2.59, "Ta": 4.88, "Zr": 4.88}}, "run_times": ["r²SCAN+rVV10 relaxation, perturbation theory with a field and Allen–Feldman sums in our DFT code (103 atoms): 828 s on 16 vCPUs (AMD EPYC)."]}